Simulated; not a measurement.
{"formula": "Ta2Nb3Au", "space_group": "P4/mmm", "property": "Mössbauer parameters", "of": {"nucleus": "197Au"}, "method": {"name": "r²SCAN", "program": "dft", "known_error": "Those of linear gold(I) were 11 to 38% too small, and those of square-planar gold(III) up to 1.9 mm/s off, most of all where the measured one is near zero."}, "notes": ["Spin–orbit coupling is left out, which can move the gradients at and beside Ta and Au. In our tests it moved some heavy elements' by next to nothing, and Bi's in Bi₂Se₃ by over half.", "The line was fitted to shifts from −1.47 to +2.45 mm/s, so one outside that range may be further off."], "values": {"sites": {"Au": {"isomer_shift_mm_per_s": null, "quadrupole_splitting_mm_per_s": -1.45, "Vzz_1e21_V_per_m2": -13.6, "asymmetry": 0, "Vzz_axis": "along c (towards a neighbouring Ta)"}}}, "structure": {"cell": {"a": 3.355, "c": 9.552}, "sites": [["Ta", "2g", 0, 0, 0.1702], ["Nb", "1c", 0.5, 0.5, 0], ["Nb", "2h", 0.5, 0.5, 0.3299], ["Au", "1b", 0, 0, 0.5]], "relaxed_in": "r²SCAN", "starting_structure": "a calculated one from the Alexandria database"}, "ground_state": {"method": "r²SCAN", "program": "dft", "energy_above_hull_meV_per_atom": 66, "magnetic_order": "none"}, "notes_on_the_results": {"notes": ["The parameters are for atoms at rest. Velocities are for the γ ray of 77.3 keV. The splitting has the sign of eQVzz, for the ground level's tabulated quadrupole moment Q of +547 mb (Stone, IAEA, INDC(NDS)-0833, 2021).", "At Au the isomer shift comes out as +5.31 mm/s.", "By Löwdin's projections in the DFT code, Au's d orbitals hold 9.48 electrons, and dxy + dx²−y² − (dxz + dyz)/2 − dz² is +0.05, with z along the axis of Vzz. These counts move charge from anions to cations, so they compare only between sites with like neighbours, and to about 0.03 electron. A positive imbalance makes Vzz more positive, but uneven p orbitals, which aren't counted, often outweigh it.", "The isomer shift is against a source in Pt, from the density at the nucleus by a straight line that is fitted to the measured shifts of 12 sites. It misses those by nearly a fifth of their range, so the shift isn't given as a value."]}, "run_times": {"this_property": ["r²SCAN single point with electric field gradients (6 atoms, 3,468 k-points): 69 s on 4 vCPUs (Intel Xeon).", "r²SCAN single point with electric field gradients on a coarser k-mesh as a check (6 atoms, 1,800 k-points): 58 s on 4 vCPUs (Intel Xeon).", "r²SCAN single point (6 atoms, 864 k-points): 15 s on 4 vCPUs (AMD EPYC).", "Together these used 9.5 vCPU-minutes."]}}